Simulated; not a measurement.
{"formula": "Ag2InAlO4", "space_group": "P-3m1", "property": "infrared spectrum", "method": {"name": "r²SCAN, from the harmonic vibrations at Γ and the Born charges", "program": "dft", "known_error": "In our tests of r²SCAN on 200 measured infrared and Raman lines of 41 crystals, half of the frequencies were within 1.6% and nine in ten within 7%, soft ones worst, but no intensity was compared with a measurement."}, "notes": ["By symmetry, the optical modes are 3A1g + 3Eg, seen in Raman spectra alone; and 4A2u + 4Eu, seen in infrared spectra alone.", "Only a few kinds of bond are examined in naming a mode's motion, so it may also stretch others.", "The lines are at their harmonic, transverse frequencies. Stability away from Γ wasn't calculated. Intensities are areas, averaged over directions and for a mole of the formula as it's written. A relative one has the largest as 100, and is null where symmetry forbids the line. Brackets give the direction of the field that is absorbed. Only the main shares of the kinetic energy are given.", "The remaining notes are on the crystal's structure and ground state.", "r²SCAN puts Cu's and Ag's filled d levels too high, so such a compound's gap is typically 0.8 to 1.5 eV too narrow, and can close."], "caution": "Some of these results are doubtful; see the notes after them.", "structure": {"cell": {"a": 3.071, "c": 12.557}, "sites": [["Ag", "2d", "1/3", "2/3", 0.2604], ["In", "1a", 0, 0, 0], ["Al", "1b", 0, 0, 0.5], ["O", "2d", "1/3", "2/3", 0.094], ["O", "2d", "1/3", "2/3", 0.4279]], "relaxed_in": "r²SCAN", "starting_structure": "a calculated one from the Open Quantum Materials Database"}, "values": {"infrared_active_lines": 8, "strongest_line_cm-1": 572, "its_intensity_km_per_mol": 1753, "total_intensity_km_per_mol": 4797, "highest_polar_longitudinal_frequency_cm-1": 740, "lines": [{"frequency_cm-1": 31, "symmetry": "Eu (⊥ c)", "relative_intensity": 0, "raman_active": false, "kinetic_energy": "In 44%, O 30%, Al 16%"}, {"frequency_cm-1": 58, "symmetry": "Eg", "relative_intensity": null, "raman_active": true, "kinetic_energy": "Ag 100%"}, {"frequency_cm-1": 91, "symmetry": "Eu (⊥ c)", "relative_intensity": 0, "raman_active": false, "kinetic_energy": "Ag 39%, Al 28%, O 26%"}, {"frequency_cm-1": 185, "symmetry": "A1g", "relative_intensity": null, "raman_active": true, "kinetic_energy": "Ag 95%"}, {"frequency_cm-1": 202, "symmetry": "A2u (∥ c)", "relative_intensity": 0, "raman_active": false, "kinetic_energy": "In 60%, Ag 17%"}, {"frequency_cm-1": 341, "symmetry": "A2u (∥ c)", "relative_intensity": 0, "raman_active": false, "kinetic_energy": "Al 45%, Ag 29%, O 23%"}, {"frequency_cm-1": 358, "symmetry": "Eu (⊥ c)", "relative_intensity": 79, "raman_active": false, "kinetic_energy": "O 50%, Al 49%", "motion": "stretches Al–O"}, {"frequency_cm-1": 360, "symmetry": "Eg", "relative_intensity": null, "raman_active": true, "kinetic_energy": "O 100%"}, {"frequency_cm-1": 379, "symmetry": "Eg", "relative_intensity": null, "raman_active": true, "kinetic_energy": "O 100%", "motion": "stretches Al–O"}, {"frequency_cm-1": 394, "symmetry": "Eu (⊥ c)", "relative_intensity": 86, "raman_active": false, "kinetic_energy": "O 79%, In 20%"}, {"frequency_cm-1": 572, "symmetry": "A2u (∥ c)", "relative_intensity": 100, "raman_active": false, "kinetic_energy": "O 80%", "motion": "stretches Ag–O"}, {"frequency_cm-1": 654, "symmetry": "A1g", "relative_intensity": null, "raman_active": true, "kinetic_energy": "O 99%", "motion": "stretches Ag–O"}, {"frequency_cm-1": 690, "symmetry": "A1g", "relative_intensity": null, "raman_active": true, "kinetic_energy": "O 95%", "motion": "stretches Ag–O"}, {"frequency_cm-1": 701, "symmetry": "A2u (∥ c)", "relative_intensity": 7, "raman_active": false, "kinetic_energy": "O 69%, Al 28%", "motion": "stretches Ag–O and Al–O"}]}, "ground_state": {"method": "r²SCAN", "program": "dft", "energy_above_hull_meV_per_atom": 96, "magnetic_order": "none"}, "notes_on_the_results": {"notes": ["The second strongest line, at 394 cm⁻¹, is 86% as strong as the strongest, so a small error could make them change places.", "The Born charges, as means over directions and each element's atoms, are 1.10 for Ag, 3.12 for In, 3.21 for Al and −2.13 for O. A line's dipole needn't follow from the mean Born charges, since their principal values run from 0.69 to 1.92 for Ag."]}, "run_times": {"this_property": ["r²SCAN DFPT Γ-point phonons, permittivity and Born charges with their ground state (8 atoms, 225 k-points, further k-points of its own for the field's response): 31 s on 16 vCPUs (AMD EPYC)."]}}